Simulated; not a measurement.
{"formula": "Mg2SnI6", "space_group": "C2/m", "property": "Bader charges", "method": {"name": "r²SCAN+rVV10, with Bader's analysis of the density", "program": "our DFT code", "known_error": "In our tests on over 100 crystals, our DFT code's and VASP's mean charges of an element differed by 0.01 e in the median, and by about 0.3 e at most, in perchlorates, where our DFT code's match a calculation with all the electrons."}, "notes": ["Sites are numbered by element in the order of the structure's list, and are given only where an element's atoms differ by 0.05 e or more.", "A Bader charge is not an oxidation state: in a salt it's usually smaller, and in an alloy it also counts how the atoms share the space.", "Our own script averages the atoms' charges, and gives any maximum of the density on a bond between two like atoms of a non-metal or metalloid to those atoms.", "The values leave out spin–orbit coupling.", "The remaining notes are on the crystal's structure and ground state.", "The gap of a halide in r²SCAN+rVV10 is typically 25 to 35% too narrow, by our tests.", "With spin–orbit coupling a gap in r²SCAN+rVV10 is usually too narrow, so it needn't be nearer the real one than the gap without."], "values": {"mean_charges_e": {"Mg": 1.68, "Sn": 0.96, "I": -0.72}, "charges_of_unlike_sites_e": {"I1": -0.72, "I2": -0.84, "I3": -0.6}, "mean_basin_volumes_Å3": {"Mg": 6.6, "Sn": 24.6, "I": 48.6}}, "structure": {"cell": {"a": 15.878, "b": 4.24, "c": 10.16, "beta": 104.43}, "sites": [["Mg", "4i", 0.3304, 0, 0.6613], ["Sn", "2a", 0, 0, 0], ["I", "4i", 0.0379, 0, 0.3202], ["I", "4i", 0.3018, 0, 0.3657], ["I", "4i", 0.3489, 0, 0.9558]], "relaxed_in": "r²SCAN+rVV10", "starting_structure": "a calculated one from the Alexandria database"}, "ground_state": {"method": "r²SCAN+rVV10", "program": "our DFT code", "energy_above_hull_meV_per_atom": 12, "magnetic_order": "none"}, "run_times": {"this_property": ["Our DFT code, r²SCAN+rVV10 single point with Bader charges (9 atoms, 120 k-points): 49 s on 4 vCPUs (Intel Xeon)."]}}